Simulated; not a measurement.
{"series": "Loss of hmds from Al(hmds)Z2 as a radical, in the gas", "what_changes": "the ligand Z, which stays", "about": "These values are gathered from the members' own records, and the series may have further members that aren't given here. A pair of members is compared in the methods that have both. The methods disagree on it if two put it in opposite orders, each by more than any stated margin, and it's otherwise too close to tell if one is within that margin. Signs are counted likewise. A percentage is null where the mean size is within the margin. Agreement between methods doesn't show that they're right.", "quantities": [{"quantity": "the reaction's enthalpy at 298 K, in kJ/mol", "methods_and_checks": ["Single points, in Gaussian bases, on PBE0-D3(BJ) structures, with shared vibrational and spin–orbit terms. CCSD(T) is in a triple-zeta basis, with MP2's correction to quadruple zeta. A member may never have been made. The check that follows covers only the members that are marked as within it. On 36 measured main-group bond enthalpies (nearly all to H, halogens or alkyls, and none of them to Ga or In), ωB97M-V is off by a mean of 10 kJ/mol (3.1%), and passes the marks that were set beforehand."], "members": [{"member": "AlH2(hmds) (Z = H)", "ωB97M-V": 475.4, "PBE0-D3(BJ)": 447.4, "r²SCAN-D4": 438.0, "ωB97M(2)": 473.8, "CCSD(T)": 471.7}, {"member": "AlMe2(hmds) (Z = Me)", "ωB97M-V": 483.3, "PBE0-D3(BJ)": 454.2, "r²SCAN-D4": 444.6, "ωB97M(2)": 479.8, "CCSD(T)": 478.7}, {"member": "AlCl2(hmds) (Z = Cl)", "ωB97M-V": 479.3, "PBE0-D3(BJ)": 454.8, "r²SCAN-D4": 442.1, "ωB97M(2)": 474.8, "CCSD(T)": 474.6}, {"member": "Al(hmds)3 (Z = hmds, bis(trimethylsilyl)amido)", "ωB97M-V": 492.5, "PBE0-D3(BJ)": 458.6, "r²SCAN-D4": 437.1, "ωB97M(2)": 473.6}], "agreement": {"margin": 4.0, "all methods": {"on_each_member's_sign": {"agree": 4, "disagree": 0}, "on_each_pair's_order": {"agree": 1, "disagree": 2, "too_close_to_tell": 3}}, "PBE0-D3(BJ) against ωB97M-V": {"on_each_member's_sign": {"agree": 4, "disagree": 0}, "on_each_pair's_order": {"agree": 3, "disagree": 0, "too_close_to_tell": 3}, "mean_difference": -28.9, "mean_absolute_difference_as_percent_of_the_mean_size": 6.0, "mean_absolute_difference_in_changes_between_members_as_percent_of_their_mean_size": 53.0}, "r²SCAN-D4 against ωB97M-V": {"on_each_member's_sign": {"agree": 4, "disagree": 0}, "on_each_pair's_order": {"agree": 1, "disagree": 2, "too_close_to_tell": 3}, "mean_difference": -42.2, "mean_absolute_difference_as_percent_of_the_mean_size": 8.7, "mean_absolute_difference_in_changes_between_members_as_percent_of_their_mean_size": 101.1}, "ωB97M(2) against ωB97M-V": {"on_each_member's_sign": {"agree": 4, "disagree": 0}, "on_each_pair's_order": {"agree": 1, "disagree": 1, "too_close_to_tell": 4}, "mean_difference": -7.12, "mean_absolute_difference_as_percent_of_the_mean_size": 1.5, "mean_absolute_difference_in_changes_between_members_as_percent_of_their_mean_size": 95.7}, "CCSD(T) against ωB97M-V": {"on_each_member's_sign": {"agree": 3, "disagree": 0}, "on_each_pair's_order": {"agree": 1, "disagree": 0, "too_close_to_tell": 2}, "mean_difference": -4.33, "mean_absolute_difference_as_percent_of_the_mean_size": 0.9, "mean_absolute_difference_in_changes_between_members_as_percent_of_their_mean_size": 12.7}}}, {"quantity": "the length of the bond that breaks, in Å", "methods_and_checks": ["Relaxed in PBE0-D3(BJ), in the DFT code. On 33 measured gas-phase bond lengths, PBE0-D3(BJ) is off by a mean of 0.009 Å (0.5%), and passes the marks that were set beforehand."], "members": [{"member": "AlH2(hmds) (Z = H)", "PBE0-D3(BJ)": 1.791}, {"member": "AlMe2(hmds) (Z = Me)", "PBE0-D3(BJ)": 1.807}, {"member": "AlCl2(hmds) (Z = Cl)", "PBE0-D3(BJ)": 1.769}, {"member": "Al(hmds)3 (Z = hmds, bis(trimethylsilyl)amido)", "PBE0-D3(BJ)": 1.808}]}]}